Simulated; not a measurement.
{"formula": "CdI2", "space_group": "P3m1", "property": "relaxed structure and formation energy", "method": {"name": "r²SCAN+rVV10", "program": "our DFT code", "known_error": "On layered crystals in our tests, it missed measured formation enthalpies by 0.08 eV per atom and volumes by 1.9% on average. Its competing phases and elements may have used any of our builds. Put on one zero, their energies agreed within 0.13 meV per atom in nine of ten, but about one magnetic run in fifty ended in another state."}, "notes": ["A learned potential took the relaxation's first steps, and DFT finished it. No distortion of lower symmetry was looked for, except any that an order of spins or orbitals brings, so the crystal may be unstable against one.", "The values with spin–orbit coupling rest on a further run, with no atom moved. All the others leave it out. In our tests on six compounds, our DFT code and VASP differed by 0.01 eV per atom on average in the coupling's effect on the formation energy.", "The hull is built from a list of measured and predicted phases of these elements, in the same method. Most of those were relaxed by a learned potential and then loosely by DFT, which in a few left the potential's cell as it was.", "A label such as Cd1 counts that element's sites, in the structure's order.", "The formation energy is relative to hcp Cd and solid I₂.", "The gap of a halide in r²SCAN+rVV10 is typically 25 to 35% too narrow, by our tests.", "With spin–orbit coupling a gap in r²SCAN+rVV10 is usually too narrow, so it needn't be nearer the real one than the gap without."], "values": {"formation_energy_eV_per_atom": -0.71, "energy_above_hull_meV_per_atom": 0, "cohesive_energy_eV_per_atom": 2.12, "band_gap_eV": 2.69, "gap_is_direct": false, "least_direct_gap_eV": 2.84, "density_g_per_cm3": 5.65, "volume_Å3_per_atom": 35.89, "magnetic_order": "none", "formation_energy_with_spin_orbit_eV_per_atom": -0.696, "band_gap_with_spin_orbit_eV": 2.39, "least_direct_gap_with_spin_orbit_eV": 2.66, "dimensions_of_bonding": 2, "is_polar": true, "nearest_neighbours_Å": {"Cd–I": 2.99}, "neighbours": {"Cd1, Cd2, Cd3 and Cd4": "6 I at 2.99 Å [CdI₆ octahedron]", "I1, I2, I3, I4, I5, I6, I7 and I8": "3 Cd at 2.99 Å"}, "lowest_mixture_of_other_formulas": [{"formula": "Cd13I28", "space_group": "P3m1", "share_of_atoms": 0.911, "formation_energy_eV_per_atom": -0.645, "structure_is_from": "the Materials Project"}, {"formula": "CdI", "space_group": "P-3m1", "share_of_atoms": 0.089, "formation_energy_eV_per_atom": -0.476, "structure_is_from": "Alexandria"}], "energy_above_that_mixture_meV_per_atom": -80}, "measured": ["Measured on CdI2 (phase not stated): band gap 3.1 eV (bulk).", "Measured on CdI2 (phase not stated): band gap 3.5 eV.", "Measured on CdI2 (hexagonal): band gap 3.47 eV.", "Measured on CdI2 (phase not stated): cohesive energy 1.77 eV per atom.", "Measured on CdI2 (phase not stated): cohesive energy 1.82 eV per atom (heats of formation).", "Measured on CdI2 (α, hexagonal): density 5.67 g/cm³ (303 K).", "Measured on CdI2 (hexagonal): formation enthalpy -203.3 kJ/mol (298 K).", "Measured on CdI2 (phase not stated): formation enthalpy -48.4 kcal/mol (298 K).", "Measured on CdI2 (P63mc): smallest direct gap 3.8 eV (at an unstated temperature, by optical reflectivity, on a single crystal).", "Measured on CdI2 (R-3m): volume 35.47 Å³/atom (diffraction)."], "structure": {"cell": {"a": 4.246, "c": 27.578}, "sites": [["Cd", "1a", 0, 0, 0], ["Cd", "1a", 0, 0, 0.25], ["Cd", "1a", 0, 0, 0.5001], ["Cd", "1b", "1/3", "2/3", 0.75], ["I", "1a", 0, 0, 0.6877], ["I", "1b", "1/3", "2/3", 0.1877], ["I", "1b", "1/3", "2/3", 0.4377], ["I", "1b", "1/3", "2/3", 0.9376], ["I", "1c", "2/3", "1/3", 0.0624], ["I", "1c", "2/3", "1/3", 0.3124], ["I", "1c", "2/3", "1/3", 0.5624], ["I", "1c", "2/3", "1/3", 0.8124]], "relaxed_in": "r²SCAN+rVV10", "before_relaxation": {"source": "a calculated one from the Materials Project", "space_group": "P3m1", "cell": {"a": 4.293, "c": 28.872}, "sites": [["Cd", "1a", 0, 0, 0], ["Cd", "1a", 0, 0, 0.2504], ["Cd", "1a", 0, 0, 0.4999], ["Cd", "1b", "1/3", "2/3", 0.7503], ["I", "1a", 0, 0, 0.6908], ["I", "1b", "1/3", "2/3", 0.1908], ["I", "1b", "1/3", "2/3", 0.4405], ["I", "1b", "1/3", "2/3", 0.9405], ["I", "1c", "2/3", "1/3", 0.0595], ["I", "1c", "2/3", "1/3", 0.3097], ["I", "1c", "2/3", "1/3", 0.5593], ["I", "1c", "2/3", "1/3", 0.8097]]}}, "notes_on_the_results": {"notes": ["Through its 6 I, each Cd shares edges with 6 Cd.", "The strongest bonds, judged by their lengths, form layers, and the shortest contact between those is I–I at 4.24 Å.", "Another structure of this formula, one from the Materials Project in space group P6_3mc, is level with the crystal, and has nearly the same volume.", "No moments survive from a start with parallel spins.", "The band gap is indirect, from a point near k = (0, 0.12, 0.42) to M. The least direct gap lies at M. Here k is in the reciprocal axes of the conventional cell."]}, "run_times": {"relaxation_and_ground_state": ["The learned potential PET-MAD, first guess at the structure, which DFT may not use (12 atoms): 17 s on 4 vCPUs (AMD EPYC).", "Our DFT code, r²SCAN+rVV10 single point, 2 runs (12 atoms): 9 s (25 k-points) and 50 s (27 k-points, spin-polarised) on 4 vCPUs (Intel Xeon).", "Our DFT code, r²SCAN+rVV10 relaxation (12 atoms, 27 k-points, 6 steps): 39 s on 4 vCPUs (Intel Xeon).", "Our DFT code, r²SCAN+rVV10 relaxation (12 atoms, 144 k-points, 2 steps): 8 s on 16 vCPUs (AMD EPYC).", "Our DFT code, r²SCAN+rVV10 single point with band energies (12 atoms, 27 k-points, bands at 27 k-points): 14 s on 16 vCPUs (Intel Xeon).", "Our DFT code, r²SCAN+rVV10 single point with band energies, 2 runs (12 atoms, 27 k-points): 21 s (bands at 21 k-points) and 37 s (bands at 11 k-points) on 4 vCPUs (Intel Xeon).", "Our DFT code, r²SCAN+rVV10+SOC single point with band energies, 2 runs (12 atoms, 25 k-points): 13 s (with a search for the band edges over many further k-points) and 16 s (bands at 9 k-points) on 16 vCPUs (AMD EPYC).", "Together these used 25 vCPU-minutes."]}}